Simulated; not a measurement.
{"formula": "AlVO4", "space_group": "P-1", "property": "lattice thermal conductivity", "of": {"temperature_K": 600}, "method": {"name": "the phonons' Boltzmann equation with three-phonon, four-phonon and isotope scattering, and wave-like tunnelling between branches, on forces from r²SCAN", "program": "The DFT code, phono3py 4.13 and FourPhonon 1.3, with our own scripts for the force constants", "known_error": "In our test of r²SCAN near 300 K on 44 crystals that are bonded in three dimensions, it lay typically 13% above single crystals' measured values and 50% above polycrystals', and one in ten was off by a factor of 2."}, "notes": ["The crystal is taken as perfectly ordered, and any mixing of its elements on one kind of site, as in a solid solution, would usually lower the conductivity, and greatly if their masses differ widely.", "The conductivity is a mean over directions, for the perfect lattice as it is at 0 K, whether or not that survives to this temperature.", "The force constants were fitted to the forces in 142 randomly displaced supercells, with Born charges found by perturbation theory with r²SCAN.", "The strongest bonds set the cubic forces' share, which says little of a loosely held atom.", "The carriers' medians are weighted by the heat that each mode carries, and that of the free path needn't be the product of the other two. These medians follow whichever modes still carry the heat, so more scattering can raise them.", "Branches are counted from the lowest at each wavevector.", "The phonons' mesh has 125 wavevectors, and a listed mode's share of the heat is that of all its equivalent wavevectors together. The modes nearest Γ also stand for the longer waves that the mesh misses, so their shares, and those of the lowest frequencies, depend on the mesh.", "Tunnelling between branches is in the conductivity, and is left out of the shares of the heat and of the medians.", "The grains' walls are taken to scatter every phonon. The values by axis within one grain have the bulk crystal's tunnelling.", "An element's sites are numbered in the order in which the structure lists them.", "Wavevectors q are in the reciprocal axes of the conventional cell.", "The remaining notes are on the crystal's structure and ground state.", "In our tests on thirteen oxides of pentavalent V, the gap in r²SCAN was from 13% narrower than the measured one to 30% wider, and more often wider."], "structure": {"cell": {"a": 6.523, "b": 7.744, "c": 9.12, "alpha": 96.21, "beta": 107.21, "gamma": 101.43}, "sites": [["Al", "2i", 0.0372, 0.1926, 0.4924], ["Al", "2i", 0.2509, 0.8003, 0.0918], ["Al", "2i", 0.4609, 0.383, 0.7101], ["V", "2i", 0.0029, 0.4963, 0.7552], ["V", "2i", 0.196, 0.1002, 0.8438], ["V", "2i", 0.4831, 0.1997, 0.3751], ["O", "2i", 0.0426, 0.2007, 0.9255], ["O", "2i", 0.0492, 0.0233, 0.6427], ["O", "2i", 0.0492, 0.349, 0.3522], ["O", "2i", 0.1553, 0.3684, 0.6741], ["O", "2i", 0.1594, 0.5976, 0.9319], ["O", "2i", 0.2486, 0.6353, 0.2365], ["O", "2i", 0.2529, 0.7972, 0.5326], ["O", "2i", 0.2577, 0.935, 0.9342], ["O", "2i", 0.3546, 0.2267, 0.5239], ["O", "2i", 0.3582, 0.0093, 0.246], ["O", "2i", 0.4562, 0.2427, 0.8612], ["O", "2i", 0.4778, 0.3818, 0.2852]], "relaxed_in": "r²SCAN", "starting_structure": "a calculated one from the Materials Project"}, "values": {"conductivity_W_per_m_K": 4.2, "conductivity_by_axis_W_per_m_K": {"a": 4.4, "b": 4.2, "c": 3.7}, "principal_conductivities_W_per_m_K": [3.6, 4.2, 4.7], "isotopically_pure_conductivity_W_per_m_K": 4.2, "conductivity_in_100_nm_grains_W_per_m_K": 3.3, "conductivity_by_axis_within_one_100_nm_grain_W_per_m_K": {"a": 3.6, "b": 3.3, "c": 2.9}, "frequency_below_which_heat_is_carried_in_100_nm_grains_cm-1": {"50%": 82, "90%": 302}, "percent_of_heat_by_the_lowest_three_branches_in_100_nm_grains": 69, "lattice_thermal_diffusivity_mm2_per_s": 1.3, "isochoric_heat_capacity_MJ_per_m3_K": 3.11, "heat_carriers": {"median_free_path_nm": 28, "median_speed_km_per_s": 3.9, "median_lifetime_ps": 5.9, "percent_of_heat_capacity_that_carries_half_the_heat": 0.43}, "frequency_below_which_heat_is_carried_cm-1": {"50%": 69, "90%": 241}, "percent_of_heat_by_frequency_cm-1": {"0 to 50": 30, "50 to 100": 45, "100 to 150": 8, "150 to 200": 4, "200 to 250": 3, "250 to 300": 2, "300 to 350": 2, "350 to 400": 2, "over 400": 4}, "percent_of_heat_by_branch": {"1": 33, "2": 26, "3": 17, "4": 2, "5": 1, "6": 0, "7 to 108": 19}, "modes_that_carry_the_most_heat": [{"branch": 1, "at": "q = (0, 1/5, 0)", "equivalent_wavevectors": 2, "frequency_cm-1": 37, "speed_km_per_s": 4.3, "lifetime_ps": 30, "percent_of_heat": 4.7}, {"branch": 3, "at": "q = (0, 0, 1/5)", "equivalent_wavevectors": 2, "frequency_cm-1": 56, "speed_km_per_s": 6.9, "lifetime_ps": 11, "percent_of_heat": 3.8}, {"branch": 2, "at": "q = (1/5, 0, 0)", "equivalent_wavevectors": 2, "frequency_cm-1": 48, "speed_km_per_s": 4.4, "lifetime_ps": 19, "percent_of_heat": 3.7}, {"branch": 1, "at": "q = (0, 0, 1/5)", "equivalent_wavevectors": 2, "frequency_cm-1": 30, "speed_km_per_s": 3.9, "lifetime_ps": 32, "percent_of_heat": 3.5}, {"branch": 2, "at": "q = (0, 1/5, −1/5)", "equivalent_wavevectors": 2, "frequency_cm-1": 47, "speed_km_per_s": 4.2, "lifetime_ps": 24, "percent_of_heat": 3.3}, {"branch": 3, "at": "q = (0, 1/5, 0)", "equivalent_wavevectors": 2, "frequency_cm-1": 69, "speed_km_per_s": 7.2, "lifetime_ps": 6.8, "percent_of_heat": 3.0}, {"branch": 1, "at": "q = (1/5, 0, −1/5)", "equivalent_wavevectors": 2, "frequency_cm-1": 44, "speed_km_per_s": 4.0, "lifetime_ps": 16, "percent_of_heat": 2.6}, {"branch": 1, "at": "q = (0, 1/5, −1/5)", "equivalent_wavevectors": 2, "frequency_cm-1": 42, "speed_km_per_s": 3.8, "lifetime_ps": 20, "percent_of_heat": 2.3}], "heat_capacity_weighted_anharmonic_linewidth_percent_of_frequency": 3.1, "cubic_forces_at_classical_thermal_displacements_percent_of_harmonic": 19, "four_phonon_percent_of_heat_carrying_phonons_scattering": 12, "tunnelling_percent_of_conductivity": 24}, "ground_state": {"method": "r²SCAN", "program": "dft", "energy_above_hull_meV_per_atom": 0, "magnetic_order": "none"}, "notes_on_the_results": {"notes": ["The direction of the lowest principal value lies 25° from c.", "The conductivity would be 11% higher without four-phonon scattering, and unchanged in the relaxation-time approximation.", "Our own correction for the longest sound waves, which phono3py's mesh samples poorly, gives 16% of the conductivity.", "Tunnelling isn't calculated again for the mean values without four-phonon scattering, with one isotope of each element and in grains, but is held at 1.0 W/(m K).", "By the fitted force constants, the lowest optical mode at Γ is 100 cm⁻¹, with 60% of its kinetic energy on O (15% on O10), 26% on V (18% on V3) and 14% on Al; and the lowest mode of the waves that double the cell, at q = (0, 0, 1/2), is 62 cm⁻¹, moving the atoms mostly along a, with 47% of its kinetic energy on O, 33% on V (18% on V3 and 11% on V1) and 20% on Al.", "A separate calculation of its harmonic spectrum, by frozen waves, found no imaginary mode at its own wavevectors."]}, "run_times": {"this_property": ["Drawing of randomly displaced supercells: 9 s on 4 vCPUs (Intel Xeon).", "r²SCAN single point, 146 runs: from 13 s (108 atoms, 4 k-points) to 60 s (180 atoms, 4 k-points) on 16 vCPUs (AMD EPYC), summing to 61 min.", "r²SCAN DFPT permittivity and Born charges with their ground state (36 atoms, 24 k-points, further k-points of its own for the field's response): 23 s on 16 vCPUs (AMD EPYC).", "phono3py and FourPhonon, phonon Boltzmann transport with three-phonon scattering and randomly sampled four-phonon processes, after a fit of force constants to given forces (36 atoms, 125 three-phonon q-points): 43 min on 32 vCPUs (AMD EPYC).", "Together these used 39 vCPU-hours."]}}